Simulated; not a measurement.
{"formula": "CsAlCl4", "space_group": "Pnma", "property": "lattice thermal conductivity", "of": {"temperature_K": 600}, "method": {"name": "the phonons' Boltzmann equation by relaxation times, with three-phonon and isotope scattering, and wave-like tunnelling between branches, on forces from r²SCAN+rVV10", "program": "The DFT code and phono3py 4.13, with our own scripts for the force constants", "known_error": "In our tests near 300 K, some in PBEsol, crystals that were too anharmonic for this method or had imaginary modes came out at 0.3 to 4 times the measured value."}, "notes": ["An element's sites are numbered in the order in which the structure lists them.", "Wavevectors q are in the reciprocal axes of the conventional cell.", "The remaining notes are on the crystal's structure and ground state.", "The gap of a halide in r²SCAN+rVV10 is typically 25 to 35% too narrow, by our tests."], "caution": "Some of these results are doubtful; see the notes after them.", "structure": {"cell": {"a": 11.567, "b": 6.985, "c": 9.224}, "sites": [["Cs", "4c", 0.1799, 0.25, 0.1698], ["Al", "4c", 0.0736, 0.25, 0.6935], ["Cl", "4c", 0.2226, 0.25, 0.5555], ["Cl", "4c", 0.4148, 0.25, 0.9251], ["Cl", "8d", 0.0832, 0.0032, 0.8316]], "relaxed_in": "r²SCAN+rVV10", "starting_structure": "a measured one from the Crystallography Open Database"}, "values": {"conductivity_W_per_m_K": null}, "ground_state": {"method": "r²SCAN+rVV10", "program": "dft", "energy_above_hull_meV_per_atom": 0, "magnetic_order": "none"}, "notes_on_the_results": {"notes": ["The conductivity isn't settled, since the fitted force constants give imaginary phonons, among them one of 4i cm⁻¹ at q = (0, 1/2, 1/2) (in the Brillouin zone of Pnma), with 75% of its kinetic energy on Cl (46% on Cl2 and 24% on Cl1) and 21% on Cs, which may be the fit's error or a real instability.", "With the imaginary modes simply left out, phono3py gives 0.31 W/(m K) at 600 K, as a mean over directions, with principal values from 0.25 to 0.39. That is by relaxation times and tunnelling, and without four-phonon scattering. It may be far off, and counts as no value. In our test in DFT, five real crystals with modes of up to 110i cm⁻¹ came out at 0.3 to 1.9 times their measured conductivities.", "Its harmonic spectrum, by frozen waves, leaves it unsettled whether any mode is imaginary. The lowest came out at 7i cm⁻¹ at q = (0, 1/2, 1/2)."]}, "run_times": {"this_property": ["Drawing of randomly displaced supercells: 2 s on 4 vCPUs (AMD EPYC).", "r²SCAN+rVV10 single point, 62 runs: from 9 s (72 atoms, 2 k-points) to 44 s (120 atoms, 4 k-points) on 16 vCPUs (AMD EPYC), summing to 18 min.", "r²SCAN DFPT permittivity and Born charges with their ground state (24 atoms, 18 k-points, further k-points of its own for the field's response): 21 s on 16 vCPUs (AMD EPYC).", "phono3py, harmonic phonons, after a fit of force constants to given forces (24 atoms, 315 q-points): 79 s on 16 vCPUs (AMD EPYC).", "phono3py, phonon Boltzmann transport by relaxation times with three-phonon scattering, after a fit of force constants to given forces (24 atoms, 315 q-points): 6.0 min on 16 vCPUs (AMD EPYC).", "Together these used 6.8 vCPU-hours."]}}